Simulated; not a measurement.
{"formula": "Hf2Zn2In", "space_group": "Cmmm", "property": "Bader charges", "method": {"name": "r²SCAN, with Bader's analysis of the density", "program": "our DFT code", "known_error": "In our tests on over 100 crystals, our DFT code's and VASP's mean charges of an element differed by 0.01 e in the median, and by about 0.3 e at most, in perchlorates, where our DFT code's match a calculation with all the electrons."}, "notes": ["A Bader charge is not an oxidation state: in a salt it's usually smaller, and in an alloy it also counts how the atoms share the space.", "Our own script averages the atoms' charges, and gives any maximum of the density on a bond between two like atoms of a non-metal or metalloid to those atoms.", "Electrons between the atoms, as in an electride, count as an atom's unless the density has a maximum there.", "The values leave out spin–orbit coupling."], "values": {"mean_charges_e": {"Hf": 1.14, "Zn": -0.76, "In": -0.76}, "mean_basin_volumes_Å3": {"Hf": 16.9, "Zn": 17.0, "In": 23.9}}, "structure": {"cell": {"a": 4.273, "b": 13.533, "c": 3.17}, "sites": [["Hf", "4i", 0, 0.1228, 0], ["Zn", "4j", 0, 0.2977, 0.5], ["In", "2c", 0.5, 0, 0.5]], "relaxed_in": "r²SCAN", "starting_structure": "a calculated one from the Open Quantum Materials Database"}, "ground_state": {"method": "r²SCAN", "program": "our DFT code", "energy_above_hull_meV_per_atom": 0, "magnetic_order": "none"}, "run_times": {"this_property": ["Our DFT code, r²SCAN single point with Bader charges (5 atoms, 936 k-points): 23 s on 4 vCPUs (AMD EPYC)."]}}